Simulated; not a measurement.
{"formula": "Sr2Au2Sn", "space_group": "C2/c", "property": "relaxed structure and formation energy", "method": {"name": "r²SCAN", "program": "dft", "known_error": "On alloys and other crystals with few anions or none in our tests, it missed measured formation enthalpies by 0.05 eV per atom and volumes by 1.5% on average. Its competing phases and elements may have used any of our builds. Put on one zero, their energies agreed within 0.13 meV per atom in nine of ten, but about one magnetic run in fifty ended in another state."}, "notes": ["A learned potential took the relaxation's first steps, and DFT finished it. No distortion of lower symmetry was looked for, except any that an order of spins or orbitals brings, so the crystal may be unstable against one.", "The values with spin–orbit coupling rest on a further run, with no atom moved. All the others leave it out.", "The hull is built from a list of measured and predicted phases of these elements, in the same method. Most of those were relaxed by a learned potential and then loosely by DFT, which in a few left the potential's cell as it was.", "In our tests the cohesive energies of 22 transition metals missed by 0.4 eV per atom on average, and a compound carries its elements' errors in proportion.", "The states at the Fermi level are averaged over about 0.1 eV.", "The formation energy is relative to fcc Sr (ferromagnetic in r²SCAN, unlike the real metal; the moments lower that metal by about 8 meV per Sr atom), fcc Au and grey Sn.", "r²SCAN puts grey tin, the reference for Sn, about 0.1 eV per atom too far below white tin, the metal (against the real difference in Mehl et al., arXiv:2010.07168). So a metal's formation energy can be about 0.1 eV too high for each Sn atom, as our fit to measured intermetallics also finds, with a wide scatter. That changes its energy above the hull only where elemental Sn is a competing phase."], "structure": {"cell": {"a": 10.811, "b": 6.014, "c": 8.672, "beta": 105.32}, "sites": [["Sr", "8f", 0.1504, 0.145, 0.1504], ["Au", "8f", 0.1372, 0.3674, 0.4909], ["Sn", "4e", 0, 0.6678, 0.25]], "relaxed_in": "r²SCAN", "before_relaxation": {"source": "a calculated one from the Alexandria database", "space_group": "C2/c", "cell": {"a": 10.883, "b": 6.077, "c": 8.714, "beta": 105.2}, "sites": [["Sr", "8f", 0.1503, 0.143, 0.1504], ["Au", "8f", 0.136, 0.3674, 0.4906], ["Sn", "4e", 0, 0.6701, 0.25]]}}, "values": {"formation_energy_eV_per_atom": -0.796, "energy_above_hull_meV_per_atom": 21, "cohesive_energy_eV_per_atom": 3.54, "band_gap_eV": 0.0, "states_at_fermi_level_per_eV_per_atom": 0.23, "unenhanced_sommerfeld_coefficient_mJ_per_K2_per_mol_of_atoms": 0.53, "density_g_per_cm3": 8.4, "volume_Å3_per_atom": 27.19, "magnetic_order": "none", "formation_energy_with_spin_orbit_eV_per_atom": -0.798, "band_gap_with_spin_orbit_eV": 0.0, "states_at_fermi_level_with_spin_orbit_per_eV_per_atom": 0.24, "dimensions_of_bonding": 3, "is_polar": false, "nearest_neighbours_Å": {"Au–Au": 2.79, "Au–Sn": 2.86, "Sr–Au": 3.23}, "neighbours": {"Sr": "6 Au at 3.23 to 3.37 Å, 4 Sn at 3.52 to 3.74 Å and 5 Sr at 3.83 to 4.07 Å", "Au": "2 Au at 2.79 and 3.41 Å, 2 Sn at 2.86 and 3.01 Å and 6 Sr at 3.23 to 3.37 Å", "Sn": "4 Au (2 at 2.86 and 2 at 3.01 Å) and 8 Sr at 3.52 to 3.74 Å [distorted icosahedron]"}, "lowest_mixture_of_other_formulas": [{"formula": "SrAuSn", "space_group": "Pnma", "share_of_atoms": 0.6, "formation_energy_eV_per_atom": -0.815, "structure_is_from": "the Materials Project"}, {"formula": "SrAu", "space_group": "P2_1/m", "share_of_atoms": 0.4, "formation_energy_eV_per_atom": -0.822, "structure_is_from": "the Materials Project"}], "energy_above_that_mixture_meV_per_atom": 21}, "notes_on_the_results": {"notes": ["Another structure of this formula, one from Alexandria in space group Immm, lies 8 meV per atom below the crystal. That structure has a formation energy of −0.804 eV per atom and 27.5 Å³ per atom, and is listed with 5 atoms in its primitive cell. On its own mesh of k-points, that structure's gap is zero in r²SCAN.", "No lower state came from starting with parallel spins.", "Its electrons could fill whole bands, but these overlap the next by at least 0.81 eV."]}, "run_times": {"relaxation_and_ground_state": ["The learned potential PET-MAD, first guess at the structure, which DFT may not use (10 atoms): 14 s on 4 vCPUs (AMD EPYC).", "r²SCAN single point, 2 runs (10 atoms): 10 s (30 k-points, spin-polarised) and 10 s (120 k-points, light settings) on 4 vCPUs (Intel Xeon).", "r²SCAN single point, 3 runs (10 atoms): from 8 s (120 k-points, spin-polarised, light settings) to 29 s (320 k-points) on 16 vCPUs, summing to 59 s.", "r²SCAN relaxation (10 atoms, 144 k-points, 6 steps): 10 s on 16 vCPUs (AMD EPYC).", "r²SCAN single point with band energies (10 atoms, 192 k-points, bands at 252 k-points): 19 s on 16 vCPUs (AMD EPYC).", "r²SCAN single point with density of states (10 atoms, 75 k-points, 600-point k-mesh for the density of states): 11 s on 16 vCPUs (Intel Xeon).", "r²SCAN+SOC single point with density of states (10 atoms, 75 k-points, 600-point k-mesh for the density of states): 1.9 min on 16 vCPUs (Intel Xeon).", "Together these used 59 vCPU-minutes."]}}